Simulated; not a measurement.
{"formula": "GdCuPb", "space_group": "P6_3/mmc", "property": "magnetic ground state among collinear orders", "method": {"name": "r²SCAN", "program": "dft", "known_error": "On compounds whose moments are Gd's in our tests, it told rightly whether a magnet has a net moment or is an antiferromagnet in 74 of 88, and gave a net moment to 14 of the 68 antiferromagnets. Its competing phases and elements may have used any of our builds. Put on one zero, their energies agreed within 0.13 meV per atom in nine of ten, but about one magnetic run in fifty ended in another state."}, "notes": ["The moments are spins alone, and a site's is that within a sphere whose radius is about 0.4 of its atom's shortest bond.", "The values with spin–orbit coupling rest on a further run, with no atom moved and the spins started along c. All the others leave it out.", "A real form can lie above another if it is made at high pressure or temperature. DFT can also misrank two forms, as r²SCAN puts rutile above anatase, and hcp Co above bcc.", "r²SCAN can choose the wrong magnetic order in a metal."], "caution": "Some of these results are doubtful; see the notes after them.", "values": {"magnetic_order": "antiferromagnetic", "kind_of_order_is_decided_in_this_method": true, "net_moment_μB_per_formula_unit": 0.0, "site_moments_μB": {"Gd": [7.19, -7.19]}, "with_spin_orbit": {"sizes_of_spin_moments_μB": {"Gd": 7.17}}, "without_it_on_the_same_k_points": {"sizes_of_spin_moments_μB": {"Gd": 7.19}}, "list_of_orders": [{"order": "the ground state's order (spins opposed in none of the Gd–Gd pairs at 3.79 Å and 2/3 at 4.59 Å)", "energy_meV_per_magnetic_atom": -6.7}, {"order": "parallel spins", "energy_meV_per_magnetic_atom": 0}, {"order": "spins opposed in half of the Gd–Gd pairs at 3.79 Å and none at 4.59 Å", "energy_meV_per_magnetic_atom": 7.7}, {"order": "spins opposed in half of the Gd–Gd pairs at 3.79 Å and 2/3 at 4.59 Å", "energy_meV_per_magnetic_atom": 10.9}, {"order": "spins opposed in all of the Gd–Gd pairs at 3.79 Å and 2/3 at 4.59 Å", "energy_meV_per_magnetic_atom": 17.2}]}, "structure": {"cell": {"a": 4.587, "c": 7.581}, "sites": [["Gd", "2a", 0, 0, 0], ["Cu", "2c", "1/3", "2/3", 0.25], ["Pb", "2d", "1/3", "2/3", 0.75]], "relaxed_in": "r²SCAN", "starting_structure": "a calculated one from the Materials Project"}, "ground_state": {"method": "r²SCAN", "program": "dft", "energy_above_hull_meV_per_atom": 69}, "notes_on_the_results": {"notes": ["By their coarse meshes of k-points, the list's energies can be several meV off.", "The crystal lies 69 meV per atom above another structure of this formula, one built by analogy with a form of GdAuPb, in space group F-43m.", "Spins are parallel out to 3.79 Å, and opposed in 2/3 of the Gd–Gd pairs at 4.59 Å and in 2/3 at 5.95 Å. The spins form alternating (100) layers, 4.0 Å apart.", "This is the lowest state found from six collinear starts. The list's distances and energies, per Gd, are from rougher runs with fewer k-points, on the structure relaxed from parallel spins. With the full k-points, and relaxed only where that promised a gain, this state lies 6.6 meV per Gd below parallel spins. Relaxing this order promised next to no gain, so its structure is the one to which the parallel start relaxed. The list leaves out further states, from +19.9 up."]}}